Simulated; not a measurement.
{"formula": "La2CoRhGe4", "space_group": "Amm2", "property": "magnetic moments under pressure", "method": {"name": "r²SCAN, from cells of slightly less and more volume with the shape and atoms relaxed, at 0 K", "program": "dft", "known_error": "In our tests of r²SCAN on three strongly magnetic metals, the net moment's fall with pressure was within 12% of the measured one in two of them, but three times too small in YFe₂, and in 29 crystals whose d ln m/d ln V was 1 or more, another meta-GGA found no magnetic order in half, and typically differed by a factor of two in the rest."}, "caution": "The crystal's structure or ground state is in some doubt; see the notes after the results.", "values": {"log_moment_slope_with_log_volume": 7.09, "hydrostatic_bulk_modulus_GPa": 95.3}, "structure": {"cell": {"a": 4.285, "b": 4.356, "c": 17.152}, "sites": [["La", "2a", 0, 0, 0], ["La", "2b", 0.5, 0, 0.2173], ["Co", "2a", 0, 0, 0.7885], ["Rh", "2b", 0.5, 0, 0.4263], ["Ge", "2a", 0, 0, 0.3533], ["Ge", "2a", 0, 0, 0.6534], ["Ge", "2b", 0.5, 0, 0.5678], ["Ge", "2b", 0.5, 0, 0.8534]], "relaxed_in": "r²SCAN", "starting_structure": "a calculated one from the Open Quantum Materials Database"}, "ground_state": {"method": "r²SCAN", "program": "dft", "energy_above_hull_meV_per_atom": 0, "magnetic_order": "antiferromagnetic"}, "notes_on_the_results": {"notes": ["With 2% less and more volume (steps of 0.02 in ln V), and the shape and atoms relaxed, in the same magnetic order, the pressure changes by +1.99 and −1.82 GPa, which is a bulk modulus of 95.3 GPa. Each 1% of volume changes a by 0.27%, b by 0.40% and c by 0.34%.", "The integral of the spin density's size, which is 0.18 μB per atom, changes by −16.16% when squeezed and by +12.18% when stretched, so d ln m/d ln V is 7.09.", "The remaining notes are on the crystal's structure and ground state.", "Only some starts reach its moments, and DFT often gives such a metal moments that the real one lacks, so this one's may not be real."]}, "run_times": {"this_property": ["r²SCAN relaxation in a fixed cell, 7 runs (16 atoms, 288 k-points, spin-polarised): from 3.4 min (2 steps) to 9.0 min (4 steps) on 16 vCPUs (Intel Xeon), summing to 38 min."]}}